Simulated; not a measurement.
{"fragment": "SiH3N(CH3)2", "formula": "SiC2H9N", "covered_by": "Si*, 18 in the cell, or 16.1 a nm²", "face": "CoSi₂(111)", "about": "Part of a network of reactions for the thermal atomic layer deposition of CoSi2 on itself. The slab was cut from the crystal at rev-vdW-DF2's lattice (a = 5.349 Å), and is 10.7 Å thick, with its lowest 50% of atoms held and Si outermost. In rev-vdW-DF2 it had the lowest surface energy of 18 endings of 9 low-index faces that aren't polar, each in its smallest cell, at chemical potentials midway between those of the film's equilibria with its two neighbouring solids. In rev-vdW-DF2's tests of this slab with Cl, CO and an adatom, a finer k-mesh than the energies' moved an energy of adsorption by up to 0.02 eV (1.6%), a wider cell (where the site was the same) by 0.01 eV (1.2%), and more held layers by 0.09 eV (7.5%), where the percentages are of those energies' mean size.", "method": "Plane-wave PAW DFT in our DFT code. rev-vdW-DF2 made the structures and vibrations, from starts that learned potentials proposed, and r²SCAN+rVV10, optB88-vdW and RPBE are single points on those structures. optB88-vdW is close kin to rev-vdW-DF2, so their agreement shows little. RPBE has no dispersion, so it binds large fragments too weakly, to the slab and to each other. A star marks what is adsorbed. Energies are electronic, with no zero-point energy unless they say so. PET-MAD ran with D3 dispersion. The slab is Co36Si72, with its lowest 54 atoms held, in a cell of 1.12 nm² by 32.5 Å, with a dipole correction. Its k-mesh is 2×2 shifted for structures and 3×3 shifted for energies, which are extrapolated from a Gaussian smearing of 0.2 eV. Each energy had a search for lower electronic states. rev-vdW-DF2's also tested for a magnet, and the other methods have spin only where it found one. In a bond or a structure the slab's atoms are marked (s) and the layer's (l), and z is from the slab's highest atom under the layer alone. Atoms count as bonded within 1.22 times the sum of their covalent radii plus 0.1 Å, and hollows of different stacking aren't told apart. Wavenumbers are with the slab held still, so by the reduced mass the stretch of a bond to one of its atoms is too low, by up to about half where that atom is much the lighter. The layer is held still too, so the stretch of a heavy atom's bond to one of its light atoms can be several times too low. The layer serves as the surface. Its atoms stay near their places in the lowest arrangement found in which all touch the slab, and none of the slab's moves by over about 1.8 Å. Each energy is taken against that layer alone. Whatever the equation names is added to the whole layer. Whether such a layer would form, or last at a process's temperature, isn't tested here.", "the_layer_alone_in_rev-vdW-DF2": {"copies_by_their_bonds": {"Si to 1 Si": 9, "Si to 1 Co and 3 Si": 9}, "contacts_of_bonding_length_between_copies": {"Si–Si": 27}}, "known_errors": ["Against 9 binding energies of H, O and small molecules on Ru, Rh and Ir, derived from measurements, the mean absolute error was 0.33 eV (29% of the mean size) in rev-vdW-DF2, 0.49 (43%) in r²SCAN+rVV10, 0.33 (29%) in optB88-vdW and 0.29 (25%) in RPBE. In rev-vdW-DF2, all of them were too strong. RPBE's error is mostly that of NH₃ and two alkanes, which it binds too weakly or not at all. In rev-vdW-DF2, 7 differences between them of over 0.2 eV (0.61 on average) were 25% off, and 100% had the right sign. So rev-vdW-DF2 missed our pass mark (0.2 eV and 25%, with differences under 50% off and 85% right in sign). Trends between faces are barely tested. No measured case had a halogen, a precursor or a large ligand, or was on Mo or a compound.", "That check is of clean faces. Among spectators only two values were checked, water's binding among O on Ru and CO's barrier to burning among O on Rh (with 0.44 of a layer, against the measured 0.5), and the mean absolute error was 0.18 eV (20% of the mean size) in rev-vdW-DF2, 0.33 (37%) in r²SCAN+rVV10, 0.18 (21%) in optB88-vdW and 0.27 (30%) in RPBE. These are too few for a pass.", "A lower arrangement may exist. A fragment that is no step's reactant has seldom had such a start.", "Of 161 random states and tops on covered faces, a search twice as long from another seed found one lower by over 0.1 eV for 29 (18%), by 1.12 eV at most, and only a higher one for 25. It found one for 1 of the 2 that had none.", "In 14 random cases with no spin in the narrower cells, VASP's r²SCAN+rVV10 gave the saddles' heights over their two ends within 0.008 eV of this program's on average (1.0% of their mean size), and 0.04 eV at worst."], "search": "The learned potential PET-MAD relaxed 112 starts, and then 64 changes to the lowest. The starts brought the free molecule down onto the layer, so a lower form may lie behind a barrier. Another learned potential relaxed the lowest again, with more starts. DFT relaxed 4 of the proposed structures.", "reaction": "SiH3N(CH3)2(g) → SiH3N(CH3)2*", "its_energy_eV": {"covered": {"rev-vdW-DF2": -0.78, "r²SCAN+rVV10": -1.0, "optB88-vdW": -0.82, "RPBE": 0.38, "range": "1.38 eV, 185% of their mean size (0.22 eV without RPBE)", "signs": "differ, but only by RPBE's"}, "clean": {"rev-vdW-DF2": -1.0, "r²SCAN+rVV10": -1.15, "optB88-vdW": -1.03, "RPBE": 0.07}}, "rise_from_the_clean_face_eV": {"rev-vdW-DF2": 0.23, "r²SCAN+rVV10": 0.15, "optB88-vdW": 0.22, "RPBE": 0.31, "range": "0.16 eV, 70% of their mean size (0.08 eV without RPBE)", "signs": "agree"}, "in_rev-vdW-DF2": {"bonded": "N to 1 Si", "bonded_on_the_clean_face": "N to 1 Si", "bonds_to_the_slab_Å": {"N5–Si(l)": [2.02]}, "own_bonds_Å": {"C1–N5": 1.5, "N5–C6": 1.5, "N5–Si10": 1.84, "Si10–H11": 1.5, "Si10–H12": 1.48, "Si10–H13": 1.48}, "bader_charge_e": -0.04, "bader_charges_e": {"C1": 0.24, "N5": -1.5, "C6": 0.24, "Si10": 2.69}, "work_function_eV": {"the_layer_alone": 5.13, "with_it": 3.8}, "wavenumbers_cm-1": "64 86 96 124 188 216 260 284 304 312 338 427 597 639 666 826 860 890 922 982 1084 1092 1158 1199 1383 1407 1418 1433 1437 1451 2137 2189 2223 2925 2926 3001 3002 3025 3027", "structure_Å": "C1 0.00 0.00 5.06; H2 1.02 0.02 4.65; H3 -0.50 -0.92 4.73; H4 0.05 0.03 6.16; N5 -0.76 1.19 4.55; C6 -0.08 2.43 5.05; H7 -0.07 2.43 6.15; H8 0.96 2.45 4.69; H9 -0.61 3.32 4.69; Si10 -2.44 1.15 5.31; H11 -2.14 1.12 6.77; H12 -3.11 2.41 4.93; H13 -3.07 -0.12 4.87; Si(l) -0.77 1.19 2.53"}, "run_times": ["a search for a fragment's layers with the learned potential PET-MAD (134 atoms): 4,875 s on 16 vCPUs (AMD EPYC).", "anneals by molecular dynamics, and relaxations with a learned potential, and not DFT (126 atoms): 145 s on one shared H100.", "relaxations with a learned potential, and not DFT, 2 runs (126 to 139 atoms): 2 to 25 s each on one shared H100.", "rev-vdW-DF2 relaxation of a slab in our DFT code, 7 runs (126 to 139 atoms): 52 to 476 s each on 16 vCPUs (AMD EPYC).", "rev-vdW-DF2 single point on a slab in our DFT code, with a search for lower electronic states, 4 runs (126 to 139 atoms): 41 to 489 s each on 16 vCPUs (AMD EPYC).", "a search for a fragment's poses with the learned potential PET-MAD (139 atoms): 1,208 s on 16 vCPUs (AMD EPYC).", "r²SCAN+rVV10 single point on a slab in our DFT code, with a search for lower electronic states, 2 runs (126 to 139 atoms): 244 to 258 s each on 16 vCPUs (AMD EPYC).", "optB88-vdW single point on a slab in our DFT code, with a search for lower electronic states, 2 runs (126 to 139 atoms): 83 to 106 s each on 16 vCPUs (AMD EPYC).", "RPBE single point on a slab in our DFT code, with a search for lower electronic states, 2 runs (126 to 139 atoms): 55 to 68 s each on 16 vCPUs (AMD EPYC).", "rev-vdW-DF2 force constants of an adsorbate by finite differences in our DFT code, 3 runs (139 atoms): 571 to 716 s each on 16 vCPUs (AMD EPYC, Intel Xeon)."]}